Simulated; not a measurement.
{"formula": "Ba2AlPuS5", "space_group": "Cmc2_1", "property": "relaxed structure and formation energy", "method": {"name": "r²SCAN+rVV10", "program": "dft", "known_error": "On compounds of Pa to Cm in our tests, with or without rVV10, it missed over 50 measured formation enthalpies by 0.07 to 0.08 eV per atom and 147 volumes by 2.2% on average."}, "notes": ["A learned potential took the relaxation's first steps, and DFT finished it. No distortion of lower symmetry was looked for, except any that an order of spins or orbitals brings, so the crystal may be unstable against one.", "The values with spin–orbit coupling rest on a further run, with no atom moved and the spins started along c. All the others leave it out. With Pa to Cm we haven't tested the coupling's effect on the formation energy against measurement, and it can differ much between functionals and between programs.", "The hull is built from a list of measured and predicted phases of these elements, in the same method. Most of those were relaxed by a learned potential and then loosely by DFT, which in a few left the potential's cell as it was.", "In our tests the cohesive energies of Th to Cm missed by up to 1 eV per atom.", "The density takes Pu's mass number as 244.", "A label such as Ba1 counts that element's sites, in the structure's order.", "The formation energy is relative to bcc Ba, fcc Al, distorted δ-Pu (not its usual form, antiferromagnetic in r²SCAN+rVV10, unlike the real metal) and orthorhombic S₈.", "Our list of phases has no other structure of this formula, so none was compared.", "A partly filled 5f shell has several states in r²SCAN, and a calculation can end in one that is up to 0.1 eV per atom above the lowest, with another gap and another ranking of the magnetic orders.", "The moments on plutonium are the spins alone, without the orbital moment, which opposes the spin and is usually as large or larger. The real moments on plutonium, and their order, may be quite different, or they may vanish. With five 5f electrons plutonium's real moment is about 1 μB at most, and with six it is zero, so a larger spin here doesn't mean a larger real moment.", "Plutonium has no stable isotope, so this crystal is radioactive.", "With spin–orbit coupling a gap in r²SCAN+rVV10 is usually too narrow, so it needn't be nearer the real one than the gap without.", "r²SCAN+rVV10 can choose the wrong magnetic order, or give one to a crystal that really has none."], "caution": "Some of these results are doubtful; see the notes after them.", "values": {"formation_energy_eV_per_atom": -2.082, "energy_above_hull_meV_per_atom": 34, "cohesive_energy_eV_per_atom": 5.11, "band_gap_eV": 0.77, "gap_is_direct": false, "least_direct_gap_eV": 0.82, "density_g_per_cm3": 4.93, "volume_Å3_per_atom": 26.44, "magnetic_order": "ferromagnetic", "kind_of_order_is_decided_in_this_method": false, "net_moment_μB_per_formula_unit": 5.0, "formation_energy_with_spin_orbit_eV_per_atom": -2.074, "band_gap_with_spin_orbit_eV": 0.65, "dimensions_of_bonding": 3, "is_polar": true, "nearest_neighbours_Å": {"Al–S": 2.2, "Pu–S": 2.68, "Ba–S": 3.11}, "neighbours": {"Ba1 and Ba2": "8 S at 3.11 to 3.83 Å [more S from 4.42 Å]", "Al": "4 S (1 at 2.20, 1 at 2.29 and 2 at 2.38 Å) [AlS₄ tetrahedron, angles 104 to 119°]", "Pu": "6 S at 2.68 to 2.94 Å [PuS₆ octahedron, angles 79 to 96°]", "S1": "2 Al at 2.38 Å (119° apart), 1 Pu at 2.94 Å and 2 Ba at 3.53 and 3.83 Å", "S2": "2 Pu at 2.75 Å (96° apart) and 3 Ba (2 at 3.21 and 1 at 3.23 Å)", "S3": "1 Al at 2.29 Å, 2 Pu at 2.85 Å and 3 Ba (2 at 3.43 and 1 at 3.51 Å)", "S4": "1 Pu at 2.68 Å and 4 Ba (2 at 3.11 and 2 at 3.12 Å)", "S5": "1 Al at 2.20 Å and 4 Ba (2 at 3.13 and 2 at 3.19 Å)"}, "shortest_distances_of_other_pairs_Å": {"Al–Pu": 3.6, "Ba–Al": 3.88}, "lowest_mixture_of_other_formulas": [{"formula": "Ba5Al2S8", "space_group": "Cmce", "share_of_atoms": 0.556, "formation_energy_eV_per_atom": -2.154, "structure_is_by_analogy": true}, {"formula": "Pu2S3", "space_group": "Pnma", "share_of_atoms": 0.278, "formation_energy_eV_per_atom": -2.157, "structure_is_by_analogy": true}, {"formula": "Ba2Al2S5", "space_group": "C2/c", "share_of_atoms": 0.167, "formation_energy_eV_per_atom": -1.918, "structure_is_by_analogy": true}], "energy_above_that_mixture_meV_per_atom": 34}, "structure": {"cell": {"a": 4.093, "b": 17.953, "c": 12.956}, "sites": [["Ba", "4a", 0, 0.1158, 0], ["Ba", "4a", 0, 0.1295, 0.3537], ["Al", "4a", 0, 0.4456, 0.2605], ["Pu", "4a", 0, 0.201, 0.656], ["S", "4a", 0, 0.0377, 0.6703], ["S", "4a", 0, 0.2956, 0.0144], ["S", "4a", 0, 0.3222, 0.3061], ["S", "4a", 0, 0.3496, 0.6742], ["S", "4a", 0, 0.496, 0.9094]], "relaxed_in": "r²SCAN+rVV10", "before_relaxation": {"source": "a calculated one from the Alexandria database", "space_group": "Cmc2_1", "cell": {"a": 4.096, "b": 18.219, "c": 13.114}, "sites": [["Ba", "4a", 0, 0.1176, 0], ["Ba", "4a", 0, 0.1286, 0.3535], ["Al", "4a", 0, 0.443, 0.2593], ["Pu", "4a", 0, 0.2003, 0.6559], ["S", "4a", 0, 0.0399, 0.6692], ["S", "4a", 0, 0.2966, 0.0178], ["S", "4a", 0, 0.3208, 0.3035], ["S", "4a", 0, 0.3474, 0.6738], ["S", "4a", 0, 0.4981, 0.9067]]}}, "notes_on_the_results": {"notes": ["The lowest orders that were compared lie within 1 meV per magnetic atom of each other, so in this method the crystal would order only below about 10 K, if at all, unless other pairs of spins couple more strongly.", "Through its 8 S, Ba1 shares faces with 3 Ba, edges with 3 Ba, 2 Al and 3 Pu, and corners with 4 Ba, 2 Al and 3 Pu. Through its 8 S, Ba2 shares faces with 3 Ba, edges with 3 Ba, 2 Al and 3 Pu, and corners with 4 Ba, 1 Al and 3 Pu. Through its 4 S, Al shares edges with 4 Ba and 2 Pu, and corners with 3 Ba and 2 Al (Al–S–Al 119°). Through its 6 S, Pu shares edges with 6 Ba, 2 Al and 2 Pu, and corners with 6 Ba.", "The magnetic order is undecided, since the lowest states are too close to rank with confidence.", "The band gap is indirect, from Γ to a point near k = (0.45, 0.25, 0.06). Both edges of the gap belong to the majority spin. The least direct gap within one spin lies at a point near k = (0.47, 0.17, 0.11). r²SCAN puts the filled 5f levels of plutonium too high and the empty ones too low, so the real gap may be much wider than r²SCAN's. Here k is in the reciprocal axes of the conventional cell."]}, "run_times": {"relaxation_and_ground_state": ["The learned potential PET-OMat, first guess at the structure, which DFT may not use (18 atoms): 8 s on 4 vCPUs (Intel Xeon).", "r²SCAN+rVV10 single point (18 atoms, 20 k-points, spin-polarised): 3.7 min on 4 vCPUs (Intel Xeon).", "r²SCAN+rVV10 single point, 12 runs (spin-polarised): from 26 s (18 atoms, 80 k-points, light settings) to 3.6 min (18 atoms, 160 k-points) on 16 vCPUs, summing to 23 min.", "r²SCAN+rVV10 relaxation (18 atoms, 81 k-points, spin-polarised, 8 steps): 9.4 min on 16 vCPUs (Intel Xeon).", "r²SCAN+rVV10 single point with band energies, 3 runs (18 atoms, spin-polarised): from 71 s (120 k-points, bands at 69 k-points) to 2.7 min (120 k-points, bands at 20 k-points) on 16 vCPUs, summing to 6.1 min.", "r²SCAN+rVV10+SOC single point with band energies, 2 runs (18 atoms, 24 k-points): 4.8 min (bands at 16 k-points) and 26 min (with a search for the band edges over many further k-points) on 16 vCPUs (Intel Xeon).", "Together these used 19 vCPU-hours."]}}